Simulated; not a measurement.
{"formula": "Ta3Mo(PO4)6", "space_group": "R3", "property": "band gap", "method": {"name": "HSE06, without phonons or spin–orbit coupling", "program": "dft", "known_error": "In our one test on a magnet of a 4d or 5d metal HSE06's gap was about 2 eV wider than the measured one, and in 44 magnetic insulators of 3d metals it missed by 0.7 eV on average."}, "notes": ["Excitations within a partly filled d shell can absorb light far below this gap.", "Spin–orbit coupling, which is left out, may change this gap.", "An atomic sphere holds only a third to three quarters of a 4d or 5d ion's spin.", "Coordinates of k are in the reciprocal axes of the conventional cell.", "The remaining notes are on the crystal's structure and ground state.", "The gap in r²SCAN+U may be too narrow, but a U on Mo or W can also open a gap in a crystal that is really a metal.", "r²SCAN+U can choose the wrong magnetic order, or give one to a crystal that really has none."], "caution": "Some of these results are doubtful; see the notes after them.", "structure": {"cell": {"a": 8.672, "c": 22.375}, "sites": [["Ta", "3a", 0, 0, 0], ["Ta", "3a", 0, 0, 0.215], ["Ta", "3a", 0, 0, 0.4984], ["Mo", "3a", 0, 0, 0.7141], ["P", "9b", -0.0019, 0.2821, 0.6079], ["P", "9b", 0.0044, 0.7206, 0.1066], ["O", "9b", 0.0513, 0.8473, 0.0526], ["O", "9b", 0.0593, 0.8379, 0.7677], ["O", "9b", 0.0214, 0.195, 0.5511], ["O", "9b", -0.0043, 0.1867, 0.2621], ["O", "9b", 0.1491, 0.6601, 0.8298], ["O", "9b", 0.1727, 0.4445, 0.3273], ["O", "9b", 0.1604, 0.684, 0.1145], ["O", "9b", 0.1764, 0.4571, 0.6186]], "relaxed_in": "r²SCAN+U (U = 2.7 eV on Mo)", "starting_structure": "a guess, made by putting other elements into a known structure and scaling its cell"}, "values": {"band_gap_eV": 2.51, "gap_type": "direct", "valence_top_at": "zone-boundary point k = (0, 0, 1.5)", "conduction_bottom_at": "zone-boundary point k = (0, 0, 1.5)", "least_direct_gap_eV": 2.51, "band_gap_with_spin_orbit_eV": null, "sizes_of_the_largest_moments_within_atomic_spheres_μB": {"Mo": 1.75}}, "ground_state": {"method": "r²SCAN+U", "program": "dft", "energy_above_hull_meV_per_atom": 0, "band_gap_eV": 2.49, "band_gap_with_spin_orbit_eV": 2.37, "magnetic_order": "ferromagnetic", "kind_of_order_is_decided_in_this_method": false}, "notes_on_the_results": {"notes": ["Both edges belong to the majority spin.", "HSE06 can hold up moments and open a false gap in a compound of a 4d or 5d metal that is really a metal, as many ruthenates and molybdates are.", "HSE06 with spin–orbit coupling isn't set up here for magnets. The change that the coupling makes in r²SCAN+U would leave a gap of 2.39 eV, but what it does to this partly filled shell there needn't hold in HSE06.", "The remaining notes are on the crystal's structure and ground state.", "The magnetic order is undecided, since the lowest states are too close to rank with confidence. The spins lie 8.7 Å or more apart and hardly couple, so they would be paramagnetic at all but the lowest temperatures."]}, "run_times": {"this_property": ["HSE06 single point with band energies (34 atoms, 16 k-points, bands at 3 k-points, spin-polarised): 2.1 min on 16 vCPUs (AMD EPYC).", "PBEsol+U single point (34 atoms, 9 k-points, spin-polarised): 19 s on 4 vCPUs (AMD EPYC).", "HSE06 single point (34 atoms, 16 k-points, spin-polarised): 51 s on 16 vCPUs (AMD EPYC).", "Together these used 48 vCPU-minutes."]}}